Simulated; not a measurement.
{"formula": "Y6As2Te3Se", "space_group": "C2/m", "property": "orbital make-up of the electronic states", "method": {"name": "r²SCAN+rVV10, with Löwdin's projections of the states", "program": "our DFT code", "known_error": "In our tests on 61 crystals, our DFT code and VASP agreed within 0.05 eV on a centre and 1 point on a share nine times in ten, but another choice of orbitals often changes a share by 10 to 60% of itself, and typically moves a centre by 0.1 eV, or by 0.3 for an early metal's d and 0.7 for a metal's p."}, "notes": ["Our DFT code projects the states on free atoms' orbitals, made orthogonal by Löwdin's method, and our own script averages over energy, so counts and shares are approximate.", "A shell's centre is the mean energy of the middle 80% of its filled states, over all its element's atoms, and its marks are the means around their 10% and 90% points. Its count includes its share of the bonds, so a formally empty shell has one too.", "Energies are from the Fermi level, and states are counted down to −17 eV. A shell may have gaps between its marks, so its centre is a mean and needn't be a level. Weight in a distant band can pull a mark far out, and the centre too.", "Densities of states are of both spins, and are converged to about 5%, except beside narrow peaks and in dips. Those at the Fermi level are averaged over about 0.1 eV, so beside a steep edge they take in its tail.", "The rest of the states lies in shells that aren't named, such as most elements' outer s, or in no orbital, as between the atoms. Most metals' empty p shells aren't projected on, so their neighbours' counts and shares take in part of that weight.", "The d shell of Y is wide enough to take in part of the neighbours' states, so its weight in the filled states and at the Fermi level can be too high.", "These states are calculated without spin–orbit coupling, which would split Se 4p and Te 5p."], "values": {"filled_shells": {"Y 4d": {"electrons_per_atom": 2.1, "centre_eV": null, "lower_mark_eV": null, "upper_mark_eV": -0.4}, "As 4s": {"electrons_per_atom": 1.5, "centre_eV": -11.55, "lower_mark_eV": -11.7, "upper_mark_eV": -11.2}, "As 4p": {"electrons_per_atom": 3.9, "centre_eV": -3.48, "lower_mark_eV": -4.8, "upper_mark_eV": -2.8}, "Te 5s": {"electrons_per_atom": 1.6, "centre_eV": -12.6, "lower_mark_eV": -13.0, "upper_mark_eV": -12.1}, "Te 5p": {"electrons_per_atom": 4.6, "centre_eV": -4.21, "lower_mark_eV": -5.5, "upper_mark_eV": -2.9}, "Se 4p": {"electrons_per_atom": 4.6, "centre_eV": -5.26, "lower_mark_eV": -6.1, "upper_mark_eV": -4.1}}, "states_at_the_fermi_level_per_eV_per_atom": 0.35, "mean_states_per_eV_per_atom_in_ranges_from_the_fermi_level": {"−1.5 to 0 eV": 0.22, "−0.3 to 0 eV": 0.35, "0 to 0.3 eV": 0.39, "0 to 1.5 eV": 0.58}, "shares_at_the_fermi_level_percent": {"Y 4d": 84, "Te 5p": 5, "As 4p": 3, "Se 4p": 1, "the rest": 6}, "states_at_the_fermi_level_per_eV_per_atom_of_its_element": {"Y 4d": 0.59, "As 4s": 0.005, "As 4p": 0.062, "Te 5s": 0.005, "Te 5p": 0.076, "Se 4p": 0.04}}, "structure": {"cell": {"a": 18.515, "b": 4.178, "c": 8.517, "beta": 104.82}, "sites": [["Y", "4i", 0.1621, 0, 0.6053], ["Y", "4i", 0.1745, 0, 0.0648], ["Y", "4i", 0.4907, 0, 0.2641], ["As", "4i", 0.3332, 0, 0.167], ["Te", "2a", 0, 0, 0], ["Te", "4i", 0.335, 0, 0.6665], ["Se", "2c", 0, 0, 0.5]], "relaxed_in": "r²SCAN+rVV10", "starting_structure": "a calculated one from the Alexandria database"}, "ground_state": {"method": "r²SCAN+rVV10", "program": "our DFT code", "energy_above_hull_meV_per_atom": 17, "magnetic_order": "none"}, "notes_on_the_results": {"notes": ["Part of Y 4d lies far down, among the s bands, which pull its lower mark down to −9.4 eV, and can pull its centre too, which comes out at −3.48 eV, so neither is given as a value.", "Within 1.5 eV of the Fermi level the density of states, per eV and atom and averaged over about 0.1 eV, is highest (0.95) at the upper end of that range. Within 1.5 eV of the Fermi level it is lowest (0.026) at the lower end of that range."]}, "run_times": {"this_property": ["Our DFT code, r²SCAN+rVV10 single point with density of states (12 atoms, 405 k-points, 2,048-point k-mesh for the density of states): 2.0 min on 16 vCPUs (AMD EPYC)."]}}